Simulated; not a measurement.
{"formula": "Cd5ZnO6", "space_group": "C2/m", "property": "vacancy", "of": {"defect": "Zn vacancy", "charge": 0}, "method": {"name": "r²SCAN supercell, relaxed in a fixed cell", "program": "dft", "known_error": "In 25 pure metals the vacancy's energy was 0.3 eV from the measured one on average and up to 1.1 eV off, and five vacancies other than O's in compounds with a gap were 0.2 to 1.1 eV too low; no alloy or metallic compound was checked, and of magnetic compounds only two oxides, whose O vacancies were 0.3 and 0.9 eV too high."}, "notes": ["It is in a supercell of 96 atoms that repeats every 11.3 Å.", "In the compound the chemical potential of Zn is at most its element's, and wherever it is lower, the vacancy costs less by as much.", "This functional tends to spread holes that may really be localised, with a distortion and a deep level, and no starting structure was made to localise a single one.", "Only the neutral defect was calculated, though in a crystal with a gap a charged one may cost less.", "The remaining notes are on the crystal's structure and ground state.", "The gap of an oxide of Zn, Cd, In or tetravalent Sn in r²SCAN is often half the real one."], "values": {"formation_energy_with_its_atom_put_in_its_element_eV": 4.6, "the_same_with_no_atom_moved_eV": 6.46, "element_as": "hcp Zn (space group P6_3/mmc)", "change_of_net_moment_muB": 0.0}, "structure": {"cell": {"a": 5.679, "b": 9.861, "c": 5.672, "beta": 109.41}, "sites": [["Cd", "2a", 0, 0, 0], ["Cd", "4g", 0, 0.334, 0], ["Cd", "4h", 0, 0.1668, 0.5], ["Zn", "2d", 0, 0.5, 0.5], ["O", "4i", 0.2675, 0, 0.7306], ["O", "8j", 0.2413, 0.3411, 0.7446]], "relaxed_in": "r²SCAN", "starting_structure": "a calculated one from the Alexandria database"}, "ground_state": {"method": "r²SCAN", "program": "dft", "energy_above_hull_meV_per_atom": 43, "magnetic_order": "none"}, "notes_on_the_results": {"notes": ["Relaxing moves the nearest atoms: 6 O by 0.29 Å outwards on average.", "The crystal's gap in r²SCAN is 0.20 eV, and the vacancy leaves 2.0 holes in the valence band or near it. Electrons or holes crowd the band of so small a cell, and an estimate of that, 0.09 eV, has been taken off the energy.", "A learned potential (PET-OMat) gave DFT its first guess, and found no other low minimum by pushing the atoms around this vacancy. From the undistorted crystal, DFT reached the same energy. Four further starting structures for DFT had a new bond between two of the vacancy's anions. Those gave no clearly lower form. Also relaxed: the same site from a starting structure with bonded anions, 1.57 eV higher (its largest move is O's 0.79 Å, its shortest new contact is O–O at 1.55 Å and its highest filled level lies about 0.1 eV above the valence band); the same site from a starting structure with bonded anions, 1.77 eV higher (its largest move is O's 0.80 Å and its shortest new contact is O–O at 1.55 Å); the same site from a starting structure with bonded anions, 1.82 eV higher (its largest move is O's 0.83 Å, its shortest new contact is O–O at 1.55 Å and its highest filled level lies about 0.1 eV above the valence band)."]}, "run_times": {"this_property": ["The learned potential PET-OMat, relaxations of a supercell with a vacancy (95 atoms, 1 defect position): 26 s on 16 vCPUs (Intel Xeon).", "r²SCAN relaxation in a fixed cell, 7 runs (8 k-points): from 27 s (95 atoms, 4 steps) to 3.3 min (95 atoms, 8 steps) on 16 vCPUs, summing to 13 min.", "r²SCAN single point, 14 runs (95 atoms): from 38 s (8 k-points) to 2.8 min (8 k-points, spin-polarised) on 16 vCPUs, summing to 23 min.", "r²SCAN single point (12 atoms, 64 k-points): 10 s on 4 vCPUs (Intel Xeon 6975P-C).", "Together these used 9.5 vCPU-hours.", "Its runs, timed or not, include those on the perfect crystal, but not any shared ones behind its element's energy."]}}